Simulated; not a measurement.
{"formula": "Li4PbSnO6", "space_group": "C2", "property": "electric field gradients and quadrupole couplings", "method": {"name": "r²SCAN", "program": "dft", "known_error": "In our tests on 74 crystals, 83 quadrupole couplings of various elements lay typically 10% from the measured ones, and within 25% four times in five, though small ones can be far off."}, "notes": ["The gradients are for atoms at rest. Vzz is the tensor's principal value of largest size. A coupling is the size of eQVzz/h, for the isotope's tabulated quadrupole moment Q (Stone, IAEA, INDC(NDS)-0833, 2021). A site's number counts its element's sites in the structure's order.", "Spin–orbit coupling is left out, which can move the gradients at and beside Pb and Sn. In our tests it moved some heavy elements' by next to nothing, and Bi's in Bi₂Se₃ by over half.", "We haven't compared a gradient at Pb with measurement, so the known error doesn't cover it.", "The remaining notes are on the crystal's structure and ground state.", "The gap in r²SCAN is typically 20 to 30% too narrow, by our tests."], "caution": "Some of these results are doubtful; see the notes after them.", "values": {"sites": {"Li1": {"Vzz_1e21_V_per_m2": 0.084, "asymmetry": 0.25, "Vzz_axis": "at 71° to its shortest bond (to O)", "isotope": "7Li", "quadrupole_coupling_size_MHz": 0.081, "highest_NQR_line_MHz": 0.041}, "Li2": {"Vzz_1e21_V_per_m2": 0.096, "asymmetry": 0.18, "Vzz_axis": "at 71° to its shortest bond (to O)", "isotope": "7Li", "quadrupole_coupling_size_MHz": 0.093, "highest_NQR_line_MHz": 0.047}, "Li3": {"Vzz_1e21_V_per_m2": -0.11, "asymmetry": 0.35, "Vzz_axis": "at 23° to its shortest bond (to O)", "isotope": "7Li", "quadrupole_coupling_size_MHz": 0.106, "highest_NQR_line_MHz": 0.054}, "Li4": {"Vzz_1e21_V_per_m2": -0.033, "asymmetry": 0.83, "Vzz_axis": "at 50° to its shortest bond (to O)", "isotope": "7Li", "quadrupole_coupling_size_MHz": 0.032, "highest_NQR_line_MHz": 0.018}, "Pb": {"Vzz_1e21_V_per_m2": 8.28, "asymmetry": 0.3}, "Sn": {"Vzz_1e21_V_per_m2": 1.62, "asymmetry": 0.88}, "O1": {"Vzz_1e21_V_per_m2": -6.48, "asymmetry": 0.56, "isotope": "17O", "quadrupole_coupling_size_MHz": 4.01, "highest_NQR_line_MHz": 1.14}, "O2": {"Vzz_1e21_V_per_m2": -6.46, "asymmetry": 0.5, "isotope": "17O", "quadrupole_coupling_size_MHz": 4.0, "highest_NQR_line_MHz": 1.15}, "O3": {"Vzz_1e21_V_per_m2": -6.62, "asymmetry": 0.61, "isotope": "17O", "quadrupole_coupling_size_MHz": 4.1, "highest_NQR_line_MHz": 1.16}}}, "structure": {"cell": {"a": 5.389, "b": 9.347, "c": 5.264, "beta": 109.71}, "sites": [["Li", "2a", 0, 0, 0], ["Li", "2a", 0, 0.3123, 0], ["Li", "2a", 0, 0.6694, 0], ["Li", "2b", 0, 0.1578, 0.5], ["Pb", "2b", 0, 0.491, 0.5], ["Sn", "2b", 0, 0.8251, 0.5], ["O", "4c", 0.2381, 0.8269, 0.2625], ["O", "4c", 0.232, 0.6648, 0.7428], ["O", "4c", 0.2419, 0.9811, 0.7391]], "relaxed_in": "r²SCAN", "starting_structure": "a calculated one from the Open Quantum Materials Database"}, "ground_state": {"method": "r²SCAN", "program": "dft", "energy_above_hull_meV_per_atom": 10, "magnetic_order": "none"}, "notes_on_the_results": {"notes": ["Where the asymmetry is near 1, Vzz's sign and axis say little."]}, "run_times": {"this_property": ["r²SCAN single point with electric field gradients (12 atoms, 288 k-points): 30 s on 4 vCPUs (Intel Xeon)."]}}